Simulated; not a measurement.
{"material": "amorphous Si₆₂B₂₂C₁₀N₆ at 2.080 g/cm³", "nominal_atomic_percent": {"B": 22.0, "C": 10.0, "N": 6.0, "Si": 62.0}, "how_its_cells_were_made": "Learned potentials (NEPs) cooled 6 melts of about 100 atoms (starting temperature 2900 to 3600 K) at 6.4 to 7.8 K/ps, at the stated density. Of several coolings of each, the amorphous one of lowest energy was annealed by the learned potential PET-MAD. The amorphous ones were 2 from NEP89 and 4 from the NEP fitted to PBEsol. VASP, in r²SCAN+rVV10 without spin, then relaxed each glass's atoms at 0 K. Springs hindered gas molecules from forming while it was hot. The density is an input. So fast a quench leaves far more dangling bonds than a real film has, and the composition may really crystallise or unmix.", "cell": "Number 4 of 6. One cell's values scatter about the glass's.", "atoms_in_the_cell": {"B": 22, "C": 10, "N": 6, "Si": 62}, "structure": {"method": "A learned potential's quench, last relaxed in r²SCAN+rVV10 by our DFT code.", "cubic_cell_side_angstrom": 12.035, "positions_angstrom": {"B": [[6.62, 2.92, 7.98], [8.07, 2.14, 4.02], [8.6, 1.57, 5.66], [8.4, 5.39, 3.51], [1.71, 0.28, 5.54], [7.13, 1.33, 8.39], [4.06, 1.2, 0.95], [8.97, 4.71, 5.04], [7.77, 11.83, 1.71], [5.66, 11.28, 0.31], [7.69, 11.99, 9.16], [2.49, 0.58, 2.95], [9.31, 7.89, 4.82], [9.32, 11.54, 9.44], [9.17, 6.29, 4.81], [6.34, 1.62, 0.88], [5.28, 3.5, 11.99], [7.75, 3.89, 4.07], [8.78, 3.16, 5.27], [4.24, 6.77, 2.42], [8.11, 7.11, 3.81], [7.37, 1.89, 6.84]], "C": [[5.42, 7.03, 10.82], [6.25, 9.94, 11.6], [1.91, 11.32, 2.25], [3.31, 9.06, 0.44], [5.61, 7.36, 1.54], [4.14, 11.88, 0.15], [6.21, 3.4, 10.72], [1.06, 11.08, 11.37], [7.88, 5.31, 0.14], [9.44, 2.55, 11.18]], "N": [[5.05, 2.19, 0.56], [2.06, 1.05, 4.27], [7.45, 2.5, 1.08], [3.34, 1.49, 2.16], [6.57, 0.16, 1.0], [4.93, 4.73, 0.52]], "Si": [[10.24, 2.86, 0.83], [4.41, 7.03, 4.45], [3.79, 3.07, 2.87], [6.66, 0.93, 5.17], [5.33, 10.94, 5.69], [2.3, 2.76, 4.6], [3.32, 8.54, 2.29], [0.42, 0.86, 11.02], [9.86, 10.03, 10.79], [5.75, 9.57, 7.7], [2.89, 11.59, 8.8], [11.32, 7.39, 8.03], [9.39, 8.32, 6.81], [3.62, 2.6, 6.68], [11.07, 11.21, 4.2], [1.16, 5.64, 7.61], [11.8, 8.7, 1.86], [5.11, 8.5, 0.01], [8.56, 6.9, 11.19], [7.12, 7.69, 7.44], [1.46, 10.03, 9.79], [10.15, 1.09, 10.41], [2.23, 8.19, 11.17], [9.99, 9.21, 3.4], [3.56, 5.05, 1.57], [2.32, 4.96, 9.75], [6.05, 6.03, 0.3], [8.89, 4.85, 1.63], [8.64, 1.63, 2.11], [0.33, 7.06, 0.09], [10.01, 10.67, 7.68], [8.19, 9.92, 2.14], [7.85, 3.36, 11.61], [2.62, 10.85, 0.51], [6.73, 8.21, 2.82], [4.95, 9.28, 3.99], [3.46, 0.14, 6.59], [4.13, 7.83, 7.86], [0.15, 9.63, 7.73], [5.52, 6.19, 6.36], [10.71, 7.65, 10.41], [0.32, 1.29, 6.78], [1.53, 9.66, 3.18], [6.68, 4.43, 9.26], [11.56, 10.56, 0.36], [0.12, 0.07, 2.13], [0.92, 10.41, 5.4], [4.5, 0.12, 10.32], [5.41, 2.14, 9.59], [10.18, 0.36, 6.04], [2.85, 6.84, 6.27], [1.51, 4.79, 0.15], [0.47, 2.39, 0.83], [6.21, 10.69, 9.79], [6.84, 6.81, 9.59], [8.01, 9.2, 11.97], [1.38, 1.34, 8.95], [3.15, 2.92, 8.95], [3.74, 6.84, 9.96], [1.03, 3.52, 6.35], [5.69, 3.75, 6.35], [5.91, 2.99, 4.09]]}}, "density": {"method": "It's an input.", "g_per_cm3": 2.08}, "pressure": {"method": "The static pressure at that density, in r²SCAN+rVV10 by our DFT code.", "known_error": "It was within 1.5 GPa of VASP's in 19 films. It depends on the quench, and isn't a prediction of a deposited film's stress.", "gpa": -4.3}, "thermal_conductivity": {"method": "Calculated by the harmonic theory of Allen and Feldman, in r²SCAN+rVV10 without spin, by our plane-wave PAW DFT code. That relaxed the cell's atoms again at its volume, to 0.003 eV/Å, and found its force constants by perturbation theory, at 500 eV and the k-point (¼, ¼, ¼). They were interpolated to 4×4×4 wavevectors. The long-ranged forces of the Born charges are left out in this cell, where the filled and empty levels at that k-point, which may be a defect's, lie within 0.5 eV, and the levels there are smeared by 0.05 eV. A mode's diffusivity sums its couplings to the others by the heat flux, and we gave that sum's delta function a Gaussian's standard deviation of 1.3 meV, which is four spacings of the lower half of the modes. The modes have Bose–Einstein statistics, and the structure is frozen at every temperature. Anharmonicity, the long free paths of sound waves, any electrons' heat and a film's interfaces are left out.", "known_error": "It failed its check, and can read far too low. For 17 films of silicon nitride, silicon and carbon at room temperature, it gave a median 0.7 of the measured value, and 0.4 to 1.0 for eight in ten. It told them apart no better than one constant does. Hydrogenated silicon came out at a third of the measured value, and a bulk diamond-like carbon at under a tenth. Three carbon films read 0.8 to 1.5 at room temperature, and 0.4 to 0.9 at 100 K.", "cautions": ["Some of these results are doubtful; see the notes after them."], "at_300_k_w_per_m_k": 0.68, "along_x_y_and_z_at_300_k_w_per_m_k": [0.551, 0.749, 0.741], "by_temperature_w_per_m_k": {"100 K": 0.379, "150 K": 0.518, "200 K": 0.599, "250 K": 0.649, "300 K": 0.68, "400 K": 0.716, "500 K": 0.734, "600 K": 0.744}, "notes_on_the_results": {"cautions": ["In this cell, halving or doubling the Gaussian changes the value at 100 K by 16%."]}}, "notes_on_the_results": {"remarks": ["The cells that count have small voids, as 2% of their volume lies over 2.5 Å from any atom."]}, "run_times": ["r²SCAN+rVV10 relaxation, perturbation theory and Allen–Feldman sums in our DFT code (100 atoms): 591 s on 16 vCPUs (AMD EPYC)."]}